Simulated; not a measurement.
{"film": "amorphous LaAlO₃", "guest": "Re", "charge": "+2", "method": "Plane-wave PAW DFT in our DFT code, at Γ, in fixed periodic cells with one added atom of the guest. Many starts were proposed by a learned potential, and r²SCAN found every structure here, with a cutoff of 330 eV, coarse grids and a held total spin. Energies are single points at those structures, with a free spin and the program's search for lower electronic states, in r²SCAN, r²SCAN+rVV10 and PBEsol at 570 eV, and in HSE06 and DD-PBE0 at 510 eV. (The cutoffs are smooth, and the program's warnings quote their upper ends, 10% higher.) Another method may prefer another site, spin or path than r²SCAN's. DD-PBE0 is PBE0 with 1/ε∞ of exact exchange, here 0.29. A full shell with a wide gap was tested for a magnetic state only in r²SCAN. There is no spin–orbit coupling, and no thermal or zero-point term. A cell's highest filled and lowest empty Kohn–Sham levels are given where they lie at the guest, shifted for its images, which can put them outside the gap.", "cells": "The film is modelled by 6 periodic cells, with no surface, which were chosen from 8 for a low energy and a wide gap. First the learned potential PET-MAD-S 1.6 quenched them from the melt at a median rate of about 60 K/ps, with springs to keep hot anions from pairing. r²SCAN, in an earlier build of our DFT code, then aged each by keeping whichever of over 100 local disturbances lowered it, and r²SCAN+rVV10 relaxed it to zero stress. This record uses 2 of them.", "check_against_measurements": "This film and charge haven't been checked. In the method's main check, which it missed, singly charged ions' barriers in SiO₂ and As₂Se₃ were about a quarter too low. Six looser comparisons were from 56% too low to 31% too high, and four disputed or doubtful measurements were missed by factors of 2 to 9.", "known_errors": "Cells' barriers scatter by a median 21% of their mean. A missed chain leaves a barrier too high, and a missed site too low. Searched twice as hard from another seed, 11 barriers under 2.8 eV moved by a mean of 7% (37% at worst). Higher ones are usually too high: 11 moved by a mean of 12% (39% at worst), mostly downwards. The RPA, at r²SCAN's structures, differed from 113 full shells' barriers by a mean of 4%, and VASP's r²SCAN from 14 barriers by 1%. In cells four times as large, 9 barriers at charge +1 moved by a mean of 1.4%, and 3 other saddles weren't found again. Real films have rarer and deeper traps, and other defects, than a few small cells do.", "film_alone": {"atoms_in_a_cell": {"Al": 21, "La": 21, "O": 63}, "density_g_per_cm3": 4.99, "r²SCAN_permittivity_at_Γ_as_a_median_of_three_cells": {"static": 16.14, "optical": 3.48}, "gap_at_Γ_eV": {"r²SCAN": 4.15, "r²SCAN+rVV10": 4.06, "PBEsol": 3.61, "HSE06": 5.2, "DD-PBE0": 6.3}}, "definitions": "A cell's barrier is the highest top on the lowest chain of hops found that takes the guest from its lowest site to a site at least 10 Å away, and counts from the lowest site. The search, in r²SCAN, pulled the guest from the low sites in many directions, ran elastic bands between some of them, converged the saddles that mattered, and relaxed to both sides of each. The other methods were run only at the first site and r²SCAN's one or two highest tops, so they can miss their own highest. It's that atom's own barrier, with no field and no other defect. The charge is the whole cell's, and the barrier has no correction for its images. The film's strain energy is that of its atoms as they stand, with the guest taken away, over the untouched film. Its lasting change compares the last site with the first, each emptied and relaxed. Two of the film's atoms count as bonded up to 0.33 Å over their covalent radii's sum, unless both are Si, Ge, B or P and they share two or more N, O or C neighbours. A bond is listed as broken or made only if their distance also changes by over 0.5 Å, and a metal's contacts with metals, Si or Ge aren't listed.", "this_charge's_mean_energy_over_the_stablest_at_mid-gap_eV": {"r²SCAN": 0.0, "HSE06": 0.34}, "mean_barrier_eV": {"r²SCAN": 4.0, "r²SCAN+rVV10": 4.02, "PBEsol": 3.49, "HSE06": 3.94, "DD-PBE0": 4.02}, "methods_spread_percent_of_r²SCAN's": 13, "methods_agree_on_the_cells'_order": true, "rates": {"about": "log₁₀ of the rate a second of such a move, from each method's mean barrier, with an assumed prefactor of 10¹³ a second, no field, and the film and the charge unchanged. An error of 0.2 eV is 1.5 powers of ten at 400 °C.", "100 °C": {"r²SCAN": -41.0, "r²SCAN+rVV10": -41.3, "PBEsol": -34.1, "HSE06": -40.2, "DD-PBE0": -41.3, "r²SCAN's_slowest_and_fastest_cells": [-41.4, -40.7]}, "400 °C": {"r²SCAN": -16.9, "r²SCAN+rVV10": -17.1, "PBEsol": -13.1, "HSE06": -16.5, "DD-PBE0": -17.1, "r²SCAN's_slowest_and_fastest_cells": [-17.2, -16.8]}}, "by_cell": {"cell 1": {"search": "19 paths that a learned potential proposed, 418 pulls and 31 bands met 325 sites and 84 converged saddles, in 27,931 force calls, of which the last 5,176 gained little or nothing. It had gone on from a lower site that was found after it first ended.", "barrier_eV": {"r²SCAN": 4.03, "r²SCAN+rVV10": 4.02, "PBEsol": 3.66, "HSE06": 3.99, "DD-PBE0": 4.04}, "r²SCAN": {"lowest_site": {"film's_bonds_changed": {"broken": {"Al–O": 2, "La–O": 13}, "made": {"Al–O": 1, "La–O": 13}}, "neighbours_Å": "O 1.99, O 2.01, O 2.05, O 2.11, La 3.95", "guest's_Bader_charge_e": 1.23, "cell's_moment_μB": 3.0, "guest's_Hirshfeld_moment_μB": 2.29, "highest_filled_level": {"over_the_film's_valence_edge_eV": 1.56, "share_on_the_guest": 0.59}, "lowest_empty_level": {"over_the_film's_valence_edge_eV": 3.39, "share_on_the_guest": 0.58}, "film's_strain_energy_eV": 4.22, "atoms_within_3.6_Å_of_the_guest_xyz": "O 0.36 -0.83 1.77; O -0.12 -1.72 -1.04; O -0.47 1.68 1.07; O -0.43 0.85 -1.88; O -3.06 -0.83 -0.12; Al 1.99 -1.40 2.07; Al 0.87 1.85 -2.58; La -1.93 2.64 -0.48; La 1.61 2.37 1.81; La -1.89 -1.41 2.46; Al -1.04 -3.18 -0.66; O 1.40 2.85 -1.24; La -2.31 -0.73 -2.45; O 2.63 -2.30 0.74; O 2.97 0.08 2.03"}, "highest_top": {"distance_from_the_lowest_site_Å": 6.1, "film's_bonds_changed_since_then": {"broken": {"Al–O": 1, "La–O": 14}, "made": {"Al–O": 2, "La–O": 15}}, "neighbours_Å": "O 2.05, O 2.08, O 2.09, O 2.36, O 2.64", "guest's_Bader_charge_e": 1.18, "cell's_moment_μB": 3.0, "guest's_Hirshfeld_moment_μB": 2.37, "highest_filled_level": {"over_the_film's_valence_edge_eV": 1.19, "share_on_the_guest": 0.65}, "lowest_empty_level": {"over_the_film's_valence_edge_eV": 2.49, "share_on_the_guest": 0.66}, "film's_strain_energy_eV": 3.63, "atoms_within_3.6_Å_of_the_guest_xyz": "O 1.83 -0.90 0.25; O -0.16 -0.84 -1.90; O -0.14 1.45 1.50; O -2.20 0.12 0.86; O -1.04 2.13 -1.16; Al 1.20 -2.46 0.92; Al -0.52 2.86 0.35; Al -1.66 0.78 2.43; Al -0.66 -2.61 -1.51; Al 1.54 1.67 2.13; O -0.26 -3.12 0.15; La -2.73 0.37 -1.52; O -2.36 -1.95 -1.13; O 2.86 1.65 0.96; Al 3.43 0.07 0.43"}, "hops": [{"top_eV": 3.93, "neighbours_at_the_top_Å": "O 1.88, O 2.02, O 2.19, O 2.57, O 2.71, La 2.87", "next_site_eV": 2.37, "neighbours_there_Å": "O 1.95, O 1.98, O 2.01, O 2.17, La 2.81", "guest_moves_Å": 2.2, "film's_largest_move_Å": 2.9, "lesser_sites_passed": 6}, {"top_eV": 3.65, "neighbours_at_the_top_Å": "O 1.90, O 1.94, O 2.08, O 2.25, La 2.87", "next_site_eV": 2.7, "neighbours_there_Å": "O 1.99, O 2.03, O 2.05, O 2.13, O 2.26, La 2.95", "guest_moves_Å": 1.4, "film's_largest_move_Å": 1.1}, {"top_eV": 3.99, "neighbours_at_the_top_Å": "O 1.92, O 1.95, O 2.10, O 2.29, La 2.87, La 2.90", "next_site_eV": 3.03, "neighbours_there_Å": "O 1.97, O 2.00, O 2.05, O 2.15, La 2.87", "guest_moves_Å": 2.8, "film's_largest_move_Å": 1.5, "lesser_sites_passed": 4}, {"top_eV": 4.03, "neighbours_at_the_top_Å": "O 2.05, O 2.08, O 2.09, O 2.36, O 2.64", "next_site_eV": 2.68, "neighbours_there_Å": "O 2.04, O 2.05, O 2.10, O 2.17", "guest_moves_Å": 3.0, "film's_largest_move_Å": 1.2, "lesser_sites_passed": 3}, {"top_eV": 3.89, "neighbours_at_the_top_Å": "O 2.16, O 2.19, O 2.30, O 2.31, O 2.37, O 2.55, La 2.99", "next_site_eV": 2.31, "neighbours_there_Å": "O 1.96, O 2.04, O 2.06, O 2.08, La 2.90", "guest_moves_Å": 2.4, "film's_largest_move_Å": 2.1, "lesser_sites_passed": 4}, {"top_eV": 3.27, "neighbours_at_the_top_Å": "O 2.00, O 2.01, O 2.05, O 2.38, La 3.09", "next_site_eV": 2.11, "neighbours_there_Å": "O 1.90, O 1.96, O 1.96, La 2.98", "guest_moves_Å": 2.1, "film's_largest_move_Å": 1.9, "lesser_sites_passed": 1}], "film's_bonds_changed_at_the_end": {"broken": {"Al–O": 1, "La–O": 15}, "made": {"Al–O": 2, "La–O": 18}}, "lasting_change_in_the_film_eV": -0.4}}, "cell 2": {"search": "6 paths that a learned potential proposed, 314 pulls and 18 bands met 251 sites and 41 converged saddles, in 18,334 force calls, of which the last 3,850 gained little or nothing.", "barrier_eV": {"r²SCAN": 3.98, "r²SCAN+rVV10": 4.02, "PBEsol": 3.33, "HSE06": 3.89, "DD-PBE0": 3.99}, "r²SCAN": {"lowest_site": {"film's_bonds_changed": {"broken": {"Al–O": 2, "La–O": 9}, "made": {"Al–O": 3, "La–O": 12}}, "neighbours_Å": "O 1.97, O 2.01, O 2.02, O 2.08", "guest's_Bader_charge_e": 1.17, "cell's_moment_μB": 3.0, "guest's_Hirshfeld_moment_μB": 2.26, "highest_filled_level": {"over_the_film's_valence_edge_eV": 1.68, "share_on_the_guest": 0.58}, "lowest_empty_level": {"over_the_film's_valence_edge_eV": 3.48, "share_on_the_guest": 0.5}, "film's_strain_energy_eV": 3.56, "atoms_within_3.6_Å_of_the_guest_xyz": "O -0.87 1.44 1.03; O -1.05 -1.40 1.00; O 1.13 1.16 -1.20; O 0.81 -1.55 -1.14; Al 1.79 -0.33 -1.94; Al 0.18 -2.31 1.90; La -1.48 -2.64 -1.21; O -3.27 -0.33 -0.75; La -2.25 0.04 2.64; La -2.38 2.68 -0.23"}, "highest_top": {"distance_from_the_lowest_site_Å": 7.9, "film's_bonds_changed_since_then": {"broken": {"Al–O": 2, "La–O": 11}, "made": {"Al–O": 1, "La–O": 9}}, "neighbours_Å": "O 2.00, O 2.07, O 2.15, O 2.16, O 2.24, La 2.72", "guest's_Bader_charge_e": 1.27, "cell's_moment_μB": 1.0, "guest's_Hirshfeld_moment_μB": 0.79, "highest_filled_level": {"over_the_film's_valence_edge_eV": 1.79, "share_on_the_guest": 0.56}, "lowest_empty_level": {"over_the_film's_valence_edge_eV": 2.89, "share_on_the_guest": 0.53}, "film's_strain_energy_eV": 5.3, "atoms_within_3.6_Å_of_the_guest_xyz": "O -0.24 -1.62 1.15; O 0.30 1.32 -1.56; O -1.13 -1.13 -1.44; O -0.31 1.76 1.22; O 2.15 -0.03 0.65; Al -0.22 -0.06 -2.54; La 0.62 0.04 2.65; La -2.65 -1.91 0.48; La 2.80 1.35 -1.29"}, "hops": [{"top_eV": 3.68, "top_is": "the highest point of a pull or a band, as no saddle converged", "neighbours_at_the_top_Å": "O 1.99, O 2.00, O 2.14, O 2.17, La 3.19", "next_site_eV": 1.72, "neighbours_there_Å": "O 1.95, O 2.02, O 2.05, O 2.08, La 2.83, La 2.89", "guest_moves_Å": 2.5, "film's_largest_move_Å": 1.3, "lesser_sites_passed": 2}, {"top_eV": 3.83, "neighbours_at_the_top_Å": "O 1.92, O 1.94, O 2.10, O 2.37, O 2.77, La 2.77", "next_site_eV": 2.47, "neighbours_there_Å": "O 1.96, O 2.05, O 2.06, O 2.13, La 3.12", "guest_moves_Å": 2.5, "film's_largest_move_Å": 2.0, "lesser_sites_passed": 3}, {"top_eV": 3.77, "neighbours_at_the_top_Å": "O 1.89, O 1.94, O 2.10, La 2.90, La 3.04", "next_site_eV": 2.09, "neighbours_there_Å": "O 1.98, O 1.99, O 2.04, O 2.06", "guest_moves_Å": 1.4, "film's_largest_move_Å": 2.2}, {"top_eV": 3.46, "top_is": "the highest point of a pull or a band, as no saddle converged", "neighbours_at_the_top_Å": "O 1.91, O 1.96, O 2.03, O 2.72, La 2.88, La 3.19", "next_site_eV": 2.36, "neighbours_there_Å": "O 1.97, O 2.00, O 2.01, O 2.06, La 2.89, La 3.20", "guest_moves_Å": 1.0, "film's_largest_move_Å": 1.2}, {"top_eV": 3.98, "neighbours_at_the_top_Å": "O 2.00, O 2.07, O 2.15, O 2.16, O 2.24, La 2.72", "next_site_eV": 2.31, "neighbours_there_Å": "O 1.98, O 2.00, O 2.03, O 2.08, La 2.88", "guest_moves_Å": 3.1, "film's_largest_move_Å": 1.3, "lesser_sites_passed": 3}, {"top_eV": 3.83, "top_is": "the highest point of a pull or a band, as no saddle converged", "neighbours_at_the_top_Å": "O 2.00, O 2.04, O 2.09, O 2.45", "next_site_eV": 3.65, "neighbours_there_Å": "O 1.93, O 2.00, O 2.21, O 2.29", "guest_moves_Å": 2.4, "film's_largest_move_Å": 1.2, "lesser_sites_passed": 1}], "film's_bonds_changed_at_the_end": {"broken": {"Al–O": 1, "La–O": 7}, "made": {"Al–O": 2, "La–O": 5}}, "lasting_change_in_the_film_eV": 0.24}}}, "doubts": ["Some of these results are doubtful; see the notes after them."], "notes_on_the_results": {"doubts": ["At the highest top in cell 2, the state in r²SCAN, r²SCAN+rVV10, PBEsol, HSE06 and DD-PBE0 has a moment of about 1 μB, but the structure was found with 3."]}, "run_times": ["further relaxations at one charge, in r²SCAN at the searches' cutoff, in our DFT code, 2 runs (106 atoms): 213 to 226 s each on one H100.", "a stretch of the search for hops, in r²SCAN at the searches' cutoff, in our DFT code, 6 runs (106 atoms): 727 to 2,934 s each on one H100.", "searches for saddles and their ends with a learned potential, and not DFT, 6 runs (106 atoms): 395 to 688 s each on one shared H100.", "saddles from proposed paths, in r²SCAN at the searches' cutoff, in our DFT code, 3 runs (106 atoms): 477 to 677 s each on one H100.", "bands that could complete a lower chain, in r²SCAN at the searches' cutoff, in our DFT code, 2 runs (106 atoms): 77 to 94 s each on one H100.", "relaxations of the film with the guest taken out, in r²SCAN at the searches' cutoff, in our DFT code, 3 runs (105 atoms): 373 to 626 s each on 4 vCPUs (AMD EPYC 9755).", "single points in r²SCAN, with the search for lower states, in our DFT code, 9 runs (105 to 106 atoms): 66 to 1,394 s each on 8 vCPUs (AMD EPYC 9755).", "single points in r²SCAN, then r²SCAN+rVV10, then PBEsol, with the search for lower states, in our DFT code, 6 runs (106 atoms): 227 to 940 s each on 8 vCPUs (AMD EPYC 9755).", "single points in HSE06, then DD-PBE0, with the search for lower states, in our DFT code, 6 runs (106 atoms): 39 to 80 s each on one H100."]}